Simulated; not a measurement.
{"formula": "VO(PO4)", "space_group": "P4/n", "property": "dielectric response", "method": {"name": "r²SCAN perturbation theory for the field, and r²SCAN+rVV10 finite displacements for the vibrations, at 0 K", "program": "dft", "known_error": "In our tests against measurements, in r²SCAN, electronic permittivities under 5, in transition metals' compounds, were typically 10% off (4 crystals), and static ones under 20 were 4% off (85, mostly measured at room temperature)."}, "notes": ["The indices and the reflectance, at normal incidence, hold well below the gap and above the vibrations, and the polarisability is by Clausius and Mossotti's relation. A single permittivity is a mean over directions, and the single index and the reflectance follow from the mean electronic permittivity. The principal indices are listed lowest first, and the birefringence is their spread.", "Tensors have x along a and y in the plane of a and b, and a Born tensor is that of the atom at its site's listed position, with a row for each direction of the field. An element's sites are numbered in the structure's order.", "The listed frequencies are harmonic, at Γ and transverse, with each degenerate set given once. Stability away from Γ wasn't calculated.", "The remaining notes are on the crystal's structure and ground state.", "In our tests on thirteen oxides of pentavalent V, the gap in r²SCAN was from 13% narrower than the measured one to 30% wider, and more often wider."], "values": {"static_permittivity": 12.2, "electronic_permittivity": 4.43, "ionic_permittivity": 7.76, "refractive_index": 2.11, "principal_refractive_indices": [1.924, 2.19, 2.19], "birefringence": 0.266, "reflectance_below_the_gap": 0.127, "electronic_polarisability_Å3_per_formula_unit": 9.75, "static_permittivity_tensor": [[15.7, 0, 0], [0, 15.7, 0], [0, 0, 5.23]], "electronic_permittivity_tensor": [[4.8, 0, 0], [0, 4.8, 0], [0, 0, 3.7]], "born_charges_e": [{"site": "V", "mean": 5.27, "tensor": [[5.98, -0.62, 0], [0.62, 5.98, 0], [0, 0, 3.84]]}, {"site": "P", "mean": 5.17, "tensor": [[5.84, 1.01, 0], [-1.01, 5.84, 0], [0, 0, 3.82]]}, {"site": "O1", "mean": -1.23, "tensor": [[-0.5, 0.01, 0], [-0.01, -0.5, 0], [0, 0, -2.68]]}, {"site": "O2", "mean": -2.3, "tensor": [[-4.25, 0.03, -1.46], [0.23, -1.41, 0.02], [-0.68, -0.1, -1.25]]}], "infrared_active_frequencies_cm-1": [234, 299, 324, 364, 367, 601, 607, 994, 1008, 1166], "permittivity_that_each_adds": [1.02, 0.36, 0.07, 4.34, 0.03, 0.29, 0.13, 1.24, 0.21, 0.07], "other_optical_frequencies_cm-1": [138, 170, 170, 199, 270, 316, 351, 405, 410, 447, 467, 583, 617, 968, 997, 1010, 1060, 1093], "highest_polar_longitudinal_frequency_cm-1": 1221}, "structure": {"origin_choice": 2, "cell": {"a": 6.006, "c": 4.243}, "sites": [["V", "2c", 0.25, 0.25, 0.2957], ["P", "2a", 0.25, 0.75, 0], ["O", "2c", 0.25, 0.25, 0.667], ["O", "8g", 0.05, 0.6961, 0.7903]], "relaxed_in": "r²SCAN+rVV10", "starting_structure": "a calculated one from the Materials Project"}, "ground_state": {"method": "r²SCAN+rVV10", "program": "dft", "energy_above_hull_meV_per_atom": 0, "magnetic_order": "none"}, "notes_on_the_results": {"notes": ["Of the 7.76 that the ions add to the mean permittivity, 4.34 comes from the vibration at 364 cm⁻¹ (kinetic energy 57% O and 36% V), 1.24 from that at 994 cm⁻¹ (63% O and 37% P) and 1.02 from that at 234 cm⁻¹ (92% O). The polar vibrations' mean frequency, weighted by what each adds and taken over inverse squares, is 363 cm⁻¹.", "The lowest optical vibration's kinetic energy is 50% O and 43% V, and the highest one's 73% O and 27% P.", "The structure's symmetry forbids piezoelectricity."]}, "run_times": {"this_property": ["r²SCAN+rVV10 finite-difference Γ-point phonons with their ground state (14 atoms, 128 k-points): 47 s on 16 vCPUs (AMD EPYC).", "r²SCAN DFPT permittivity and Born charges with their ground state (14 atoms, 128 k-points, further k-points of its own for the field's response): 7 s on 16 vCPUs (AMD EPYC).", "Together these used 14 vCPU-minutes."]}}